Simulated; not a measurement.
{"formula": "Nb3Cr", "space_group": "R-3m", "property": "magnetic ground state among collinear orders", "method": {"name": "r²SCAN", "program": "dft", "known_error": "On metals of V to Ni other than oxides and halides in our tests, it told rightly whether a magnet has a net moment or is an antiferromagnet in 82 of 96, made strong magnets' net moments 14% too large on average, and gave moments to 13 of 22 that have no magnetic order. Its competing phases and elements may have used any of our builds. Put on one zero, their energies agreed within 0.13 meV per atom in nine of ten, but about one magnetic run in fifty ended in another state."}, "notes": ["The moments are spins alone, and a site's is that within a sphere whose radius is about 0.4 of its atom's shortest bond.", "A label such as Nb2 counts that element's sites, in the structure's order.", "r²SCAN puts the magnetic metals Cr, Fe and Co too low in energy beside many of their compounds, so one that has been made can seem unstable, most of all where that element is among its competing phases.", "Plain r²SCAN's moments in the antiferromagnetic metals that we tested were about right where the measured ones are large, but 1 to 2 μB too high where those are about 2 μB or less. Plain r²SCAN also gives moments, small or large, to many metals that have no magnetic order."], "caution": "Some of these results are doubtful; see the notes after them.", "values": {"magnetic_order": "antiferromagnetic", "kind_of_order_is_decided_in_this_method": true, "net_moment_μB_per_formula_unit": 0.0, "site_moments_μB": {"Nb2": [0.43, -0.43], "Cr": [2.28, -2.28]}, "list_of_orders": [{"order": "the ground state's order (spins opposed in half of the Cr–Cr pairs at 4.56 Å and all at 6.44 Å)", "energy_meV_per_magnetic_atom": -106}, {"order": "spins opposed in 2/3 of the Cr–Cr pairs at 4.56 Å and 1/3 at 6.44 Å", "energy_meV_per_magnetic_atom": -51}, {"order": "spins opposed in 2/3 of the Cr–Cr pairs at 4.56 Å and none at 6.44 Å", "energy_meV_per_magnetic_atom": -29}, {"order": "parallel spins", "energy_meV_per_magnetic_atom": 0}]}, "structure": {"cell": {"a": 4.479, "c": 11.624}, "sites": [["Nb", "3a", 0, 0, 0], ["Nb", "6c", 0, 0, 0.2515], ["Cr", "3b", 0, 0, 0.5]], "relaxed_in": "r²SCAN", "starting_structure": "a calculated one from the Open Quantum Materials Database"}, "ground_state": {"method": "r²SCAN", "program": "dft", "energy_above_hull_meV_per_atom": 130}, "notes_on_the_results": {"notes": ["By their coarse meshes of k-points, the list's energies can be several meV off.", "The crystal's relaxation began in space group Fm-3m with 4 atoms in the primitive cell, and didn't keep that symmetry.", "Learned potentials relaxed some other structures of this formula and put them higher, and DFT didn't calculate them, so one may still be lower.", "Spins are parallel out to 4.48 Å, and opposed in all of the Cr–Cr pairs at 4.66 Å and in all at 6.46 Å. The spins form alternating (001) layers, 3.9 Å apart. In the usual cubic axes of the undistorted crystal, they are (111) layers.", "This is the lowest state found from five collinear starts. The list's distances and energies, per Cr, are from rougher runs with fewer k-points, on the structure relaxed from parallel spins. With the two compared states relaxed and with the full k-points, this state lies 123 meV per Cr below parallel spins. The list leaves out the state without moments, which lies at +51."]}}